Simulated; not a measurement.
{"title": "First ligand exchange, on Si₀.₅Ge₀.₅(100), with OH on each dimer's Si and H on its Ge, on alternate sides of the row: HfCl₄ binds at O–H and loses Cl as HCl", "sort": "first ligand exchange", "process": "Steps of this sort occur in a precursor's half-cycle of atomic layer deposition. These molecules and this surface are one of many combinations that were calculated for comparison, and need not be a working process.", "equation": "O–H* + HfCl₄ → O–HfCl₃* + HCl", "notation": "A star marks what is bound to the surface.", "surface": "Si₀.₅Ge₀.₅(100), with OH on each dimer's Si and H on its Ge, on alternate sides of the row", "molecules": ["HfCl₄, hafnium tetrachloride", "HCl, hydrogen chloride"], "series": [{"series": "on several surfaces: HfCl₄ binds at X–H and loses Cl as HCl", "what_changes": "the surface", "here": "Si₀.₅Ge₀.₅(100), with OH on each dimer's Si and H on its Ge, on alternate sides of the row"}, {"series": "on Si₀.₅Ge₀.₅(100), with OH on each dimer's Si and H on its Ge, on alternate sides of the row: MCl₄ binds at O–H and loses Cl as HCl", "what_changes": "the central atom M", "here": "Hf"}, {"series": "on Si₀.₅Ge₀.₅(100), with OH on each dimer's Si and H on its Ge, on alternate sides of the row: HfL₄ binds at O–H and loses L as HL", "what_changes": "the ligand L", "here": "Cl"}], "method": {"slab": "The slab was cut from the bulk crystal, with 7 atomic layers and an H-capped back. The lowest 2 layers and their H are held. The best arrangements from annealing with the learned potential PET-MAD-S were at most 0.01 eV lower in DFT. The cell has r²SCAN+rVV10's own lattice constants. The alloy is one random arrangement, with each layer half Ge and every dimer Si–Ge, whereas Ge gathers at a real face. For this record DFT relaxed all but the 32 held atoms of the slab's 84 (Ge₂₈Si₂₈H₂₄O₄), in a periodic cell of 11.07 by 11.07 Å at 90° (1.22 nm²) that is 27.5 Å high.", "dft": "Plane-wave PAW DFT in our DFT code, with a cutoff of 540 eV (around which the plane waves fade out), a 2×2 mesh of k-points shifted from Γ by 0.5 and 0.5 of a step, Gaussian smearing of 0.01 eV and a dipole correction. Each gas is one molecule in a box, at the same cutoff. Structures were converged on r²SCAN+rVV10's own forces, to 0.03 eV/Å unless a doubt says otherwise, by our optimiser, in which a learned potential only chooses the next point. Each energy is then a single point with a search for lower electronic states, magnetic ones included. The values in HSE06-D3(BJ), rev-vdW-DF2, RPBE and ωB97M-V are such single points on r²SCAN+rVV10's structures, and not those methods' own minima or saddles. RPBE has no dispersion term, so can put a state that dispersion binds, as it does a large adsorbed molecule, far too high.", "search": "Paths were searched with the potential PET-MAD (PET-MAD-S 1.6, learned from r²SCAN without spin), with D3(BJ) added. From 2 choices of reacting atoms it relaxed 219 poses with the bonds half made, tried to climb from 31 of them to saddles, and drove the bonds from 20 other starts, and found 50 paths, repeats included. A second learned potential made 143 further searches for saddles and relaxed 200 poses of the adsorbed gas. The path that is given began as the second potential's proposal. 7 of the lowest paths were then tried in DFT. The record gives one that runs downhill from the gas if there is one, and otherwise the lowest, preferring those without side reactions. Each saddle has a negative curvature in DFT, and was followed down on both sides. A lower path, or another reaction altogether, may exist. Any barrier between the gas and the path's start wasn't searched for in DFT.", "zero_point_terms": "They are harmonic, from the vibrations of 8 atoms at and around the reacting bonds, with all the others held. Each is for r²SCAN+rVV10's own states, and needn't suit a method whose value is between others.", "warnings": "The optimiser's points go through the program's interface for dynamics, which can warn of a trajectory's energy whenever the search jumps to an unrelated structure. A real change of electronic state at a given structure shows against its single point, and is then listed as a doubt."}, "known_errors": ["This sort of step missed our check against measurements. Against 4 measured apparent activation energies, of silanes with silica's OH and of water with Al–CH₃, with zero-point terms added, r²SCAN+rVV10 was off by 0.27 eV on average (31% of their mean size), and too low in 2. On the same structures the error was 0.26 eV (30%) in HSE06-D3(BJ), 0.28 eV (33%) in rev-vdW-DF2, 0.48 eV (56%) in RPBE. Of 5 differences over 0.3 eV between those cases, r²SCAN+rVV10 had the right sign in 3, and was off by 0.45 eV (55%) on average. One reference was measured in supercritical CO₂, and one is our slope through two measured rates. No barrier of a metal precursor, or on a nitride, was checked. As a rough test of energies, one molecule's ligand exchanges in r²SCAN+rVV10 released this share of a whole cycle's measured heat, which includes the film's condensation: 72% for Al₂O₃.", "In 97 random steps of this kind, searched with one potential, a second search with twice the tries found a path more than 0.1 eV lower, or one with no barrier, in 16, where barriers averaged 0.9 eV. Three slower ones hadn't ended, and neither search can find a mechanism that wasn't among its routes.", "On our structures, mostly of non-metals, VASP's single points repeated 133 of r²SCAN+rVV10's barriers to 0.008 eV on average (1% of their mean size), and 159 reaction energies to 0.012 eV (1%). A finer k-mesh moved such values by under 0.01 eV on average (under 1%), and by 0.17 eV at most.", "Energies are electronic ones, extrapolated to no smearing, with no zero-point, thermal or entropy terms and no spin–orbit coupling. They hold for this slab and coverage, and the slab's size wasn't varied for this case."], "reacting_bonds": {"site_and_mechanism": "at an OH bonded to one Si, with that group's own hydrogen", "bonds_to_form": ["H80–Cl86", "Hf85–O79"], "bonds_to_break": ["O79–H80"], "bonds_free_to_break_or_stay": ["Hf85–Cl86"]}, "outcome": "One saddle was found on the path. The path's largest rise is from the adsorbed complex to the products apart.", "values": [{"quantity": "barrier", "definition": "The energy of the saddle less that of the adsorbed complex. The path itself starts 0.05 eV above the latter, and no barrier between those two was calculated.", "eV": {"r²SCAN+rVV10": 0.74, "HSE06-D3(BJ)": 0.76, "rev-vdW-DF2": 0.67, "RPBE": 0.64, "ωB97M-V": 0.9}, "agreement": "The slab's 4 methods with dispersion span 0.23 eV, or 31% of r²SCAN+rVV10's value.", "zero_point_term_to_add_eV": {"r²SCAN+rVV10": -0.14}}, {"quantity": "saddle's energy from the gas", "definition": "The energy of the saddle less that of the reactants apart. It's negative where the saddle lies below the gas's level.", "eV": {"r²SCAN+rVV10": -0.45, "HSE06-D3(BJ)": -0.58, "rev-vdW-DF2": -0.36, "RPBE": 0.68, "ωB97M-V": -0.43}, "agreement": "The slab's 4 methods with dispersion agree on the sign, and span 0.22 eV, or 49% of r²SCAN+rVV10's value. RPBE, without dispersion, has the opposite sign to r²SCAN+rVV10.", "zero_point_term_to_add_eV": {"r²SCAN+rVV10": -0.11}}, {"quantity": "reverse barrier", "definition": "The energy of the saddle less that of the path's end.", "eV": {"r²SCAN+rVV10": 0.38, "HSE06-D3(BJ)": 0.42, "rev-vdW-DF2": 0.41, "RPBE": 0.59, "ωB97M-V": 0.46}, "agreement": "The slab's 4 methods with dispersion span 0.08 eV, or 21% of r²SCAN+rVV10's value.", "zero_point_term_to_add_eV": {"r²SCAN+rVV10": -0.05}}, {"quantity": "largest rise", "definition": "Each method's own largest rise from one state to a later one, between the reactants and the products, among the states that it calculated. In r²SCAN+rVV10 it's from the adsorbed complex to the products apart.", "eV": {"r²SCAN+rVV10": 0.81, "HSE06-D3(BJ)": 0.78, "rev-vdW-DF2": 0.67, "RPBE": 0.68, "ωB97M-V": 0.9}, "agreement": "The slab's 4 methods with dispersion span 0.23 eV, or 28% of r²SCAN+rVV10's value.", "zero_point_term_to_add_eV": {"r²SCAN+rVV10": -0.14}}, {"quantity": "adsorption energy", "definition": "The energy of the adsorbed complex less that of the reactants apart. It's negative where the gas binds, before it reacts. Only places near the reacting sites were searched.", "eV": {"r²SCAN+rVV10": -1.19, "HSE06-D3(BJ)": -1.34, "rev-vdW-DF2": -1.03, "RPBE": 0.05, "ωB97M-V": -1.34}, "agreement": "The slab's 4 methods with dispersion agree on the sign, and span 0.31 eV, or 26% of r²SCAN+rVV10's value. RPBE, without dispersion, has the opposite sign to r²SCAN+rVV10.", "zero_point_term_to_add_eV": {"r²SCAN+rVV10": 0.03}}, {"quantity": "reaction energy", "definition": "The energy of the products apart less that of the reactants apart. It's negative where the step releases energy. The surface after was relaxed from this path's end, and may not be in its lowest form.", "eV": {"r²SCAN+rVV10": -0.38, "HSE06-D3(BJ)": -0.56, "rev-vdW-DF2": -0.38, "RPBE": 0.06, "ωB97M-V": -0.45}, "agreement": "The slab's 4 methods with dispersion agree on the sign, and span 0.18 eV, or 47% of r²SCAN+rVV10's value. RPBE, without dispersion, has the opposite sign to r²SCAN+rVV10.", "zero_point_term_to_add_eV": {"r²SCAN+rVV10": -0.11}}, {"quantity": "reaction energy before anything leaves", "definition": "The energy of the path's end less that of the reactants apart.", "eV": {"r²SCAN+rVV10": -0.83, "HSE06-D3(BJ)": -1.0, "rev-vdW-DF2": -0.77, "RPBE": 0.09, "ωB97M-V": -0.9}, "agreement": "The slab's 4 methods with dispersion agree on the sign, and span 0.23 eV, or 28% of r²SCAN+rVV10's value. RPBE, without dispersion, has the opposite sign to r²SCAN+rVV10.", "zero_point_term_to_add_eV": {"r²SCAN+rVV10": -0.06}}, {"quantity": "desorption energy of what leaves", "definition": "The energy of the products apart less that of the path's end. It includes the surface's relaxation afterwards, and no barrier to it was searched for.", "eV": {"r²SCAN+rVV10": 0.46, "HSE06-D3(BJ)": 0.44, "rev-vdW-DF2": 0.39, "RPBE": -0.03, "ωB97M-V": 0.44}, "agreement": "The slab's 4 methods with dispersion agree on the sign, and span 0.07 eV, or 15% of r²SCAN+rVV10's value.", "zero_point_term_to_add_eV": {"r²SCAN+rVV10": -0.05}}], "rate_constants": {"about": "log₁₀ of rates in s⁻¹ over one saddle at one site, by harmonic transition-state theory. Each takes its method's energies, and r²SCAN+rVV10's quantum vibrations of the atoms that the zero-point terms cover, with those under 50 cm⁻¹ raised to that. The spread is that of the methods with dispersion. It isn't the whole error, since tunnelling, other paths, anharmonic motion and the other atoms' entropy are left out. None is given where a barrier is too low for the theory, or from a molecule that the method binds by under 3kT. They haven't been checked against measurements, and aren't rates of growth or etching.", "tables": [{"of": "From the gas over the saddle. It's for a free site and an ideal gas at 1 Torr, and holds while adsorbed molecules mostly desorb again. None is given where they would mostly fill the site.", "rates": [{"celsius": 300, "log10_per_second": {"r²SCAN+rVV10": null, "HSE06-D3(BJ)": null, "rev-vdW-DF2": 4.2, "RPBE": -5.0, "ωB97M-V": null}}, {"celsius": 400, "log10_per_second": {"r²SCAN+rVV10": null, "HSE06-D3(BJ)": null, "rev-vdW-DF2": 3.7, "RPBE": -4.1, "ωB97M-V": 4.2}}]}, {"of": "From the adsorbed complex over the saddle. The molecule can desorb instead, so this doesn't rank gases by how readily they react.", "rates": [{"celsius": 100, "log10_per_second": {"r²SCAN+rVV10": 4.5, "HSE06-D3(BJ)": 4.2, "rev-vdW-DF2": 5.5, "RPBE": null, "ωB97M-V": 2.3}, "spread_in_decades": 3.2}, {"celsius": 200, "log10_per_second": {"r²SCAN+rVV10": 6.2, "HSE06-D3(BJ)": 6.0, "rev-vdW-DF2": 7.0, "RPBE": null, "ωB97M-V": 4.5}, "spread_in_decades": 2.5}, {"celsius": 300, "log10_per_second": {"r²SCAN+rVV10": 7.4, "HSE06-D3(BJ)": 7.2, "rev-vdW-DF2": 8.0, "RPBE": null, "ωB97M-V": 5.9}, "spread_in_decades": 2.1}, {"celsius": 400, "log10_per_second": {"r²SCAN+rVV10": 8.2, "HSE06-D3(BJ)": 8.0, "rev-vdW-DF2": 8.7, "RPBE": null, "ωB97M-V": 6.9}, "spread_in_decades": 1.8}]}, {"of": "Backwards from the path's end over the saddle. The molecule can desorb instead, so this doesn't rank gases by how readily they react.", "rates": [{"celsius": 100, "log10_per_second": {"r²SCAN+rVV10": 7.5, "HSE06-D3(BJ)": 7.0, "rev-vdW-DF2": 7.1, "RPBE": null, "ωB97M-V": 6.4}, "spread_in_decades": 1.1}, {"celsius": 200, "log10_per_second": {"r²SCAN+rVV10": 8.4, "HSE06-D3(BJ)": 8.0, "rev-vdW-DF2": 8.1, "RPBE": null, "ωB97M-V": 7.6}, "spread_in_decades": 0.8}, {"celsius": 300, "log10_per_second": {"r²SCAN+rVV10": 9.1, "HSE06-D3(BJ)": 8.7, "rev-vdW-DF2": 8.8, "RPBE": null, "ωB97M-V": 8.4}, "spread_in_decades": 0.7}, {"celsius": 400, "log10_per_second": {"r²SCAN+rVV10": 9.5, "HSE06-D3(BJ)": 9.2, "rev-vdW-DF2": 9.3, "RPBE": null, "ωB97M-V": 8.9}, "spread_in_decades": 0.6}]}]}, "notes": ["A separate search over sites and conformers found no product of this equation alone that lies more than 0.05 eV below this path's."], "states": {"about": "All of these are r²SCAN+rVV10's, unless a key names another method. An atom's number is its place in the cell, and a bonded neighbour is any atom within about 1.3 times the sum of the covalent radii, which at a saddle can be a mere contact. Energies count from the surface before the step, with any arriving gas far away. An imaginary wavenumber is from DFT's curvature along a direction that the optimiser's model gave, so its size is a lower limit. Stiff vibrations are the harmonic ones above 1300 cm⁻¹, of the atoms around the reacting bonds alone. Bader's charges are left out where their basins were doubtful, and on a slab with covalent bonds between like atoms, where their signs can mislead. Löwdin's are on another scale, and are too positive by the electrons that their orbitals miss, as their mean shows. A slab's gap and edges are those of the whole thin slab at its k-points, surface states and underside included, so they aren't the material's own. Those points omit Γ, so they can overstate even the slab's gap, and serve only to compare states. Where a molecule has no bound empty level, its LUMO is a state of its box. The dipole is the whole cell's, and is positive where its positive end is on top.", "in_order": [{"state": "the surface before the step", "is": "a minimum", "lengths_Å": {"O79–H80": 0.96}, "stiff_vibrations_per_cm": [3835], "bonded_neighbours_Å": {"O79": "H80 0.96, Si53 1.66", "H80": "O79 0.96"}, "loewdin_charges_e": {"O79": -0.74, "H80": 0.43, "mean of all atoms": 0.04}, "gap_eV": {"r²SCAN+rVV10": 1.48, "HSE06-D3(BJ)": 1.89}, "band_edges_from_the_vacuum_eV": {"r²SCAN+rVV10": {"highest_filled": -4.72, "lowest_empty": -3.24}, "HSE06-D3(BJ)": {"highest_filled": -4.98, "lowest_empty": -3.09}}, "dipole_e_Å": 0.23}, {"state": "the arriving gas", "is": "a molecule of HfCl₄", "lengths_Å": {"Hf85–Cl86": 2.3}, "bonded_neighbours_Å": {"Hf85": "Cl87 2.30, Cl86 2.30, Cl88 2.30, Cl89 2.30", "Cl86": "Hf85 2.30"}, "loewdin_charges_e": {"Hf85": 1.18, "Cl86": -0.25, "mean of all atoms": 0.04}, "homo_lumo_gap_eV": {"r²SCAN+rVV10": 5.88, "HSE06-D3(BJ)": 6.82}}, {"state": "the adsorbed complex", "is": "a minimum off the path, the lowest that was found with the gas whole, which may lie at another site", "energy_eV": -1.19, "lengths_Å": {"Hf85–Cl86": 2.35, "Hf85–O79": 2.26, "Hf85–H80": 2.75}, "stiff_vibrations_per_cm": [3688], "bonded_neighbours_Å": {"O79": "H80 0.97, Si53 1.73, Hf85 2.26", "H80": "O79 0.97", "Hf85": "O79 2.26, Cl88 2.32, Cl89 2.34, Cl86 2.35, Cl87 2.35", "Cl86": "Hf85 2.35"}, "loewdin_charges_e": {"O79": -0.69, "H80": 0.43, "Hf85": 1.2, "Cl86": -0.3, "mean of all atoms": 0.04}, "gap_eV": {"r²SCAN+rVV10": 1.52, "HSE06-D3(BJ)": 1.92}, "dipole_e_Å": -0.28}, {"state": "the path's start", "is": "a minimum", "energy_eV": -1.14, "lengths_Å": {"H80–Cl86": 2.57, "Hf85–O79": 2.26, "O79–H80": 0.97, "Hf85–Cl86": 2.34}}, {"state": "the saddle", "is": "a saddle", "energy_eV": -0.45, "lengths_Å": {"H80–Cl86": 1.43, "Hf85–O79": 1.99, "O79–H80": 1.4, "Hf85–Cl86": 2.7}, "angles_deg": {"O79–H80–Cl86": 146, "Hf85–Cl86–H80": 60, "H80–O79–Hf85": 86, "Cl86–Hf85–O79": 68}, "imaginary_wavenumber_per_cm": 454, "stiff_vibrations_per_cm": [1529], "bonded_neighbours_Å": {"O79": "Si53 1.69, Hf85 1.99", "H80": "Cl86 1.43", "Hf85": "O79 1.99, Cl89 2.31, Cl87 2.33, Cl88 2.34, Cl86 2.70", "Cl86": "H80 1.43, Hf85 2.70"}, "loewdin_charges_e": {"O79": -0.71, "H80": 0.29, "Hf85": 1.27, "Cl86": -0.2, "mean of all atoms": 0.04}, "gap_eV": {"r²SCAN+rVV10": 1.5, "HSE06-D3(BJ)": 1.91}, "dipole_e_Å": -0.1}, {"state": "the path's end", "is": "a minimum", "energy_eV": -0.83, "lengths_Å": {"H80–Cl86": 1.32, "Hf85–O79": 1.89, "O79–H80": 3.72, "Hf85–Cl86": 3.23}, "stiff_vibrations_per_cm": [2369], "bonded_neighbours_Å": {"O79": "Si53 1.65, Hf85 1.89", "H80": "Cl86 1.32", "Hf85": "O79 1.89, Cl89 2.32, Cl87 2.34, Cl88 2.34", "Cl86": "H80 1.32"}, "loewdin_charges_e": {"O79": -0.68, "H80": 0.27, "Hf85": 1.28, "Cl86": -0.21, "mean of all atoms": 0.04}, "gap_eV": {"r²SCAN+rVV10": 1.5, "HSE06-D3(BJ)": 1.91}, "dipole_e_Å": -0.25}, {"state": "the surface after the step", "is": "a minimum", "lengths_Å": {"Hf85–O79": 1.88}, "bonded_neighbours_Å": {"O79": "Si53 1.67, Hf85 1.88", "Hf85": "O79 1.88, Cl89 2.31, Cl87 2.33, Cl88 2.33"}, "loewdin_charges_e": {"O79": -0.67, "Hf85": 1.3, "mean of all atoms": 0.04}, "gap_eV": {"r²SCAN+rVV10": 1.5, "HSE06-D3(BJ)": 1.91}, "band_edges_from_the_vacuum_eV": {"r²SCAN+rVV10": {"highest_filled": -5.12, "lowest_empty": -3.62}, "HSE06-D3(BJ)": {"highest_filled": -5.36, "lowest_empty": -3.46}}, "dipole_e_Å": -0.04}, {"state": "the leaving gas", "is": "a molecule of HCl", "lengths_Å": {"H80–Cl86": 1.28}, "stiff_vibrations_per_cm": [2970], "bonded_neighbours_Å": {"H80": "Cl86 1.28", "Cl86": "H80 1.28"}, "loewdin_charges_e": {"H80": 0.28, "Cl86": -0.19, "mean of all atoms": 0.05}, "homo_lumo_gap_eV": {"r²SCAN+rVV10": 7.77, "HSE06-D3(BJ)": 8.29}}]}, "structures": {"about": "Positions in Å of the reacting groups and the atoms that hold them, with the vacuum along +z. The slab is periodic in its plane, so two bonded atoms may be printed a cell apart. The minima and saddles are r²SCAN+rVV10's.", "the path's start": "Si53 10.48 6.12 15.08; O79 10.73 5.85 16.78; H80 10.14 6.39 17.32; Hf85 12.05 4.66 18.19; Cl86 10.85 5.92 19.75; Cl87 10.98 2.83 17.20; Cl88 13.77 5.65 16.94; Cl89 13.39 3.50 19.68", "the saddle": "Si53 10.47 6.09 15.09; O79 10.66 5.65 16.71; H80 9.55 5.48 17.54; Hf85 11.74 5.08 18.29; Cl86 9.09 5.13 18.85; Cl87 11.84 2.79 18.73; Cl88 13.74 5.40 17.12; Cl89 12.11 6.47 20.10", "the path's end": "Si53 10.50 6.08 15.10; O79 10.84 5.67 16.66; H80 7.32 5.33 17.84; Hf85 11.43 5.04 18.33; Cl86 8.25 5.38 18.78; Cl87 10.98 2.77 18.60; Cl88 13.75 5.13 17.99; Cl89 11.14 6.45 20.16"}, "run_times": ["search for the step's paths with the learned potential PET-MAD and D3(BJ) (89 atoms): 1,221 s on 16 vCPUs (Intel Xeon).", "first guesses at the step's saddles with the learned potential PET-MAD and D3(BJ) (89 atoms): 303 s on 16 vCPUs (Intel Xeon).", "searches for saddles and their ends with a learned potential, and not DFT, 3 runs (89 atoms): 24 to 93 s each on one shared H100.", "turning groups about their bonds, with no energies: 3 s on 4 vCPUs (AMD EPYC).", "relaxations with a learned potential, and not DFT, 2 runs (87 to 89 atoms): 22 to 42 s each on one shared H100.", "checks of the proposed structures with the learned potential PET-MAD and D3(BJ), 2 runs (89 atoms): 20 to 117 s each on 8 vCPUs (AMD EPYC, Intel Xeon).", "r²SCAN+rVV10 relaxation in our DFT code, with the learned potential PET-MAD choosing the steps, 11 runs (84 to 89 atoms): 69 to 153 s each on 16 vCPUs (AMD EPYC, Intel Xeon).", "r²SCAN+rVV10 single point in our DFT code, with a search for lower electronic states, 14 runs (84 to 89 atoms): 114 to 212 s each on 16 vCPUs (AMD EPYC, Intel Xeon).", "r²SCAN+rVV10 relaxation of a molecule in our DFT code, with the learned potential PET-MAD choosing the steps, 2 runs (2 to 5 atoms): 14 to 17 s each on 8 vCPUs (AMD EPYC, Intel Xeon).", "r²SCAN+rVV10 single point of a molecule in our DFT code, with a search for lower electronic states, 2 runs (2 to 5 atoms): 25 to 31 s each on 8 vCPUs (AMD EPYC).", "r²SCAN+rVV10 search for saddles and their ends in our DFT code, with the learned potential PET-MAD choosing the steps (89 atoms): 1,726 s on 16 vCPUs (AMD EPYC).", "search for the lowest product with the learned potential PET-MAD and D3(BJ) (89 atoms): 192 s on 16 vCPUs (Intel Xeon).", "rev-vdW-DF2 single point of a molecule in our DFT code, with a search for lower electronic states, 2 runs (2 to 5 atoms): 20 to 22 s each on 8 vCPUs (AMD EPYC, Intel Xeon).", "RPBE single point of a molecule in our DFT code, with a search for lower electronic states, 2 runs (2 to 5 atoms): 8 to 11 s each on 8 vCPUs (AMD EPYC).", "HSE06-D3(BJ) single point of a molecule in our DFT code, with a search for lower electronic states, 2 runs (2 to 5 atoms): 16 to 24 s each on 8 vCPUs (AMD EPYC).", "ωB97M-V single point of a molecule in our DFT code, with a search for lower electronic states, 2 runs (2 to 5 atoms): 49 to 56 s each on 8 vCPUs (AMD EPYC, Intel Xeon).", "rev-vdW-DF2 single point in our DFT code, with a search for lower electronic states (84 atoms): 106 s on 16 vCPUs (AMD EPYC).", "RPBE single point in our DFT code, with a search for lower electronic states (84 atoms): 85 s on 16 vCPUs (Intel Xeon).", "HSE06-D3(BJ) single point in our DFT code, with a search for lower electronic states (84 atoms): 22 s on one H200.", "ωB97M-V single point in our DFT code, with a search for lower electronic states (84 atoms): 54 s on one H200.", "rev-vdW-DF2 single points on 4 structures in our DFT code, with a search for lower electronic states (89 atoms): 559 s on 16 vCPUs (AMD EPYC).", "RPBE single points on 4 structures in our DFT code, with a search for lower electronic states (89 atoms): 275 s on 16 vCPUs (AMD EPYC).", "HSE06-D3(BJ) single points on 4 structures in our DFT code, with a search for lower electronic states (89 atoms): 84 s on one H200.", "ωB97M-V single points on 4 structures in our DFT code, with a search for lower electronic states (89 atoms): 219 s on one H200.", "r²SCAN+rVV10 force constants by finite differences in our DFT code, 5 runs (84 to 89 atoms): 318 to 997 s each on 16 vCPUs (AMD EPYC, Intel Xeon).", "r²SCAN+rVV10 force constants by finite differences in our DFT code, 2 runs (2 to 5 atoms): 37 to 82 s each on 8 vCPUs (AMD EPYC)."]}